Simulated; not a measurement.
{"formula": "TcBr2", "space_group": "C2/m", "property": "effective masses", "method": {"name": "r²SCAN+rVV10 without spin–orbit coupling or phonons, as the bare bands' conductivity masses, averaged over each edge's carriers at 300 K", "program": "The DFT code and BoltzTraP2 26.3.1"}, "notes": ["A carrier's mass is the harmonic mean over directions.", "The distance to the next band is the least at one k-point, among the states within 0.1 eV of the edge.", "Values are capped at 50 mₑ. A heavier mass is only rough, and the interpolation's noise can make it far too light.", "Coordinates of k are in the reciprocal axes of the conventional cell."], "caution": "Some of these results are doubtful; see the notes after them.", "values": {"electron_mass_mₑ": 0.73, "electron_masses_by_direction_mₑ": {"along b": 0.43, "at 8° from the normal to the bc plane": 0.89, "at 8° from c": 1.5}, "electron_density_of_states_mass_mₑ": 1.3, "effective_density_of_conduction_states_at_300_K_per_cm3": 3.6e+19, "conduction_bottom_at": "near k = (1, 0.24, 0)", "distance_to_the_next_conduction_band_eV": 0.45, "hole_mass_mₑ": 4.0, "hole_masses_by_direction_mₑ": {"along b": 1.4, "at 3° from c": 36, "at 3° from the normal to the bc plane": "over 50"}, "hole_density_of_states_mass_mₑ": 9.8, "effective_density_of_valence_states_at_300_K_per_cm3": 7.7e+20, "valence_top_at": "zone-boundary point k = (0.5, 0.5, 0)", "distance_to_the_next_valence_band_eV": 0.77}, "structure": {"cell": {"a": 13.127, "b": 3.603, "c": 7.276, "beta": 110.21}, "sites": [["Tc", "4i", 0.014, 0, 0.152], ["Br", "4i", 0.3448, 0, 0.7115], ["Br", "4i", 0.3897, 0, 0.2018]], "relaxed_in": "r²SCAN+rVV10", "starting_structure": "a calculated one from the Alexandria database"}, "ground_state": {"method": "r²SCAN+rVV10", "program": "dft", "energy_above_hull_meV_per_atom": 24, "magnetic_order": "none"}, "notes_on_the_results": {"notes": ["Holes, whose edge lies at the zone-boundary point k = (0.5, 0.5, 0): 1.39 mₑ along b, 35.8 at 3° from c and 600 at 3° from the normal to the bc plane, with a harmonic mean of 4.01. Their density-of-states mass, with all bands and valleys, is 9.84 mₑ. At the edge's own wavevector, the next band lies 1.01 eV lower. Among the states within 0.1 eV of the edge, that vertical distance falls to about 0.77 eV.", "The gap of these bands, 0.77 eV, is well under HSE06's with spin–orbit coupling, 2.08, so their edges may be other states than the real ones, or have other shapes.", "The remaining notes are on the crystal's structure and ground state.", "At its size, the gap in r²SCAN+rVV10 is typically 20 to 40% too narrow, by our tests, and can be under half the real one."], "on_the_method": {"known_error": "We have no test on bands as narrow as its holes', whose masses depend strongly on the functional, and whose real carriers often hop as small polarons."}}, "run_times": {"this_property": ["r²SCAN+rVV10 single point with band energies, 5 runs (6 atoms, 144 k-points): from 6 s (bands at 112 k-points) to 9 s (bands at 296 k-points) on 16 vCPUs (AMD EPYC), summing to 37 s.", "r²SCAN+rVV10 single point with band energies (6 atoms, 144 k-points, bands at 2 k-points): 8 s on 4 vCPUs (AMD EPYC).", "BoltzTraP2, band interpolation and Boltzmann transport (6 atoms, 3 bands, 637 irreducible k-points): 10 s on 4 vCPUs (AMD EPYC).", "Together these used 11 vCPU-minutes."]}}